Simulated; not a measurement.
{"formula": "Pd6Pt3Cu", "space_group": "P2_1/m", "property": "plasma frequency and Fermi velocity", "method": {"name": "r²SCAN", "program": "The DFT code and BoltzTraP2 26.3.1", "known_error": "In our tests on 28 metals, its plasma frequencies missed the measured ones by 13% in the median and were mostly too high, most of all in the magnets Fe and FeSn, at 1.7 and 2.6 times the measured."}, "notes": ["These are the figures of the magnetic order that is given, and can change much with that order."], "caution": "Some of these results are doubtful; see the notes after them.", "structure": {"cell": {"a": 8.668, "b": 3.9, "c": 8.693, "beta": 90.35}, "sites": [["Pd", "2e", 0.048, 0.25, 0.3945], ["Pd", "2e", 0.1479, 0.25, 0.7011], ["Pd", "2e", 0.2385, 0.25, 0.9986], ["Pd", "2e", 0.4473, 0.25, 0.6004], ["Pd", "2e", 0.6575, 0.25, 0.1974], ["Pd", "2e", 0.858, 0.25, 0.8101], ["Pt", "2e", 0.3491, 0.25, 0.2972], ["Pt", "2e", 0.5498, 0.25, 0.9002], ["Pt", "2e", 0.7514, 0.25, 0.5043], ["Cu", "2e", 0.9513, 0.25, 0.0983]], "relaxed_in": "r²SCAN", "starting_structure": "a calculated one from the Alexandria database"}, "values": {"plasma_frequency_eV": null, "rms_fermi_velocity_1e5_m_per_s": null, "resistivity_times_mean_free_path_1e-16_ohm_m2": null, "spin_polarisation_of_current_percent": null}, "ground_state": {"method": "r²SCAN", "program": "dft", "energy_above_hull_meV_per_atom": 21, "magnetic_order": "ferromagnetic", "kind_of_order_is_decided_in_this_method": false}, "notes_on_the_results": {"notes": ["The sums over the Fermi surface are at 300 K, without spin–orbit coupling. The plasma frequency is Drude's, unscreened. All electrons are taken to have one mean free path λ, which isn't calculated. Correlations that make electrons heavier are left out. The figures below failed a check, so they are only a guide, and aren't given as values.", "The plasma frequency is 4.25 eV along b, 3.83 at 10° from [101] and 3.69 at 10° from [10−1], with a root mean square of 3.93. The root-mean-square velocity is 2.50 × 10⁵ m/s.", "The resistivity times λ is 8.82 × 10⁻¹⁶ Ω m² along b, 10.7 at 9° from [101] and 11.3 at 9° from [10−1], with a harmonic mean of 10.2.", "The mean plasma frequency is 3.13 eV for the majority spin and 2.38 eV for the minority spin, which add in squares. In these sums the two spins have 0.56 and 0.82 states per eV and atom, with root-mean-square velocities of 3.13 and 1.96 × 10⁵ m/s. With one relaxation time, the current's spin polarisation is 27%, in favour of the majority spin.", "These figures aren't quite converged: between the two densest k-meshes that were used, the lowest, the middle and the highest plasma frequency differ by 0.16, 0.19 and 0.19 eV, and their root mean square by 4%.", "These figures fail our check of the slopes at some points, where the interpolated ones are about 10% too shallow.", "The remaining notes are on the crystal's structure and ground state.", "The magnetic order is undecided, since the lowest states are too close to rank with confidence. DFT often gives a metal weak moments that the real one lacks, so this one's may not be real."]}, "run_times": {"this_property": ["r²SCAN single point with band energies, 90 runs (20 atoms, 288 k-points, spin-polarised): from 70 s to 5.6 min (both of those: bands at 217 k-points) on 16 vCPUs, summing to 4.3 h.", "BoltzTraP2, band interpolation and Boltzmann transport, 4 runs (20 atoms): from 7 s (39 bands, 80 irreducible k-points) to 27 s (39 bands, 1,403 irreducible k-points) on 4 vCPUs (AMD EPYC), summing to 58 s.", "BoltzTraP2, band interpolation and Boltzmann transport, 2 runs (20 atoms, 39 bands): 69 s (3,842 irreducible k-points) and 6.4 min (10,848 irreducible k-points) on 32 vCPUs (AMD EPYC).", "Together these used 74 vCPU-hours."]}}